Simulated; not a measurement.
{"formula": "Rb3AuO", "space_group": "Pm-3m", "property": "electronic permittivity and Born charges", "method": {"name": "HSE06 perturbation theory, with the ions held, on the structure from r²SCAN+rVV10", "program": "dft", "known_error": "In our tests of HSE06 on 19 crystals without moments, the electronic permittivity was typically 2% from the measured one, and at worst 35% too low."}, "notes": ["The indices and the reflectance, at normal incidence, hold well below the gap and above the vibrations, and the polarisability is by Clausius and Mossotti's relation.", "Tensors have x along a and y in the plane of a and b, and a Born tensor is that of the atom at its site's listed position, with a row for each direction of the field.", "The structure's stability wasn't tested in HSE06.", "The remaining notes are on the crystal's structure and ground state.", "A real form can lie above another if it is made at high pressure or temperature. DFT can also misrank two forms, as r²SCAN puts rutile above anatase, and hcp Co above bcc.", "The ground state's two gaps alone don't show whether spin–orbit coupling has inverted the bands."], "caution": "Some of these results are doubtful; see the notes after them.", "structure": {"cell": {"a": 5.45}, "sites": [["Rb", "3c", 0, 0.5, 0.5], ["Au", "1a", 0, 0, 0], ["O", "1b", 0.5, 0.5, 0.5]], "relaxed_in": "r²SCAN+rVV10", "starting_structure": "a measured one from the Crystallography Open Database"}, "values": {"electronic_permittivity": 3.56, "refractive_index": 1.89, "principal_refractive_indices": [1.886, 1.886, 1.886], "birefringence": 0.0, "reflectance_below_the_gap": 0.094, "electronic_polarisability_Å3_per_formula_unit": 17.8, "electronic_permittivity_tensor": [[3.56, 0, 0], [0, 3.56, 0], [0, 0, 3.56]], "born_charges_e": [{"site": "Rb", "mean": 1.19, "tensor": [[1.27, 0, 0], [0, 1.15, 0], [0, 0, 1.15]]}, {"site": "Au", "mean": -1.02}, {"site": "O", "mean": -2.55}]}, "ground_state": {"method": "r²SCAN+rVV10", "program": "dft", "energy_above_hull_meV_per_atom": 35, "magnetic_order": "none"}, "notes_on_the_results": {"notes": ["Where the gap without exact exchange is narrow or closed, as it is here, HSE06's electronic permittivity can be far off.", "Spin–orbit coupling may invert the bands, and these values, which leave it out, could then be far off.", "The remaining notes are on the crystal's structure and ground state.", "Another structure of this formula, one built by analogy with a form of Rb₃OCl, in space group Pnma, lies 27 meV per atom below the crystal.", "In r²SCAN+rVV10, a gap as narrow as this crystal's is often half the real one, or less."]}, "run_times": {"this_property": ["HSE06 single point (5 atoms, 54 k-points): 8 s on 16 vCPUs (AMD EPYC).", "HSE06 DFPT permittivity and Born charges with their ground state (5 atoms, 54 k-points, 360-point k-mesh for the field's response in a reduced basis, 432-point k-mesh for the sum of the electric susceptibility, 3×3×3 k-mesh for the exact exchange in that response): 5.1 min on 16 vCPUs (AMD EPYC).", "Together these used 84 vCPU-minutes."]}}